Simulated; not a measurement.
{"title": "HF breaking the Ge–Ge chain bond of (*Ge)(*GeH)₂Ge(OH), on Ge(110), with one H on each top Ge atom", "sort": "cleavage of a chain bond", "process": "chemical etching, by neutral molecules or atoms in a vacuum, with no ions, light or solvent", "equation": "(*Ge)(*GeH)₂Ge(OH) + HF(g) → (*Ge)(*GeH)GeF(OH) + *GeH₂", "notation": "A star marks an atom that is bound to the rest of the solid, a dot a dangling bond, and (g) one molecule or atom in the gas.", "surface": "Ge(110), with one H on each top Ge atom. On the reacting Ge atom, OH took the place of H.", "molecules": ["HF, hydrogen fluoride"], "series": [{"series": "A molecule breaks one of a surface atom's bonds (the proton's relay: none; the surface: Ge(110), with one H on each top Ge atom; the site: 1; the bond: to *GeH (a chain bond); the atom's end groups: (OH); the atom's bonds to the solid: 3)", "what_changes": "the etchant", "here": "HF"}, {"series": "A molecule breaks one of a surface atom's bonds (the etchant: HF; the proton's relay: none; the surface: Ge(110), with one H on each top Ge atom; the site: 1; the atom's end groups: (OH); the atom's bonds to the solid: 3; the kind of bond: one to the solid)", "what_changes": "the bond", "here": "to *GeH (a chain bond)"}, {"series": "A molecule breaks one of a surface atom's bonds (the etchant: HF; the proton's relay: none; the surface: Ge(110), with one H on each top Ge atom; the site: 1; the bond: to *GeH (a chain bond); the atom's bonds to the solid: 3)", "what_changes": "the atom's end groups", "here": "(OH)"}, {"series": "A molecule breaks one of a surface atom's bonds (the etchant: HF; the proton's relay: none; the atom's end groups: (OH); the atom's bonds to the solid: 3; the kind of bond: one to the solid)", "what_changes": "the surface and its site, and where an atom has unlike bonds the one that breaks", "here": "Ge(110), with one H on each top Ge atom; site 1; (*Ge)(*GeH)₂Ge(OH); bond to *GeH (a chain bond)"}, {"series": "A molecule breaks one of a surface atom's bonds (the etchant: HF; the proton's relay: none; the surface: Ge(110), with one H on each top Ge atom; the site: 1; the atom's end groups at first: (OH); the kind of bond: one to the solid; the earlier steps' gas: H₂O)", "what_changes": "the number of earlier steps on that atom, and where an atom has unlike bonds the one that breaks", "here": "0, (*Ge)(*GeH)₂Ge(OH), bond to *GeH (a chain bond)"}], "method": {"slab": "The slab was cut from the bulk crystal, with 5 atomic layers and an H-capped back. The lowest layer and its H are held. For this record DFT relaxed all but the 24 held atoms of the slab's 85 (Ge₆₀H₂₄O), in a periodic cell of 12.00 by 11.31 Å at 90° (1.36 nm²) that is 25 Å high. The cell's sides and the held atoms' places were set beforehand, with our DFT code, another plane-wave PAW code.", "dft": "Plane-wave PAW DFT in VASP 6.6.1, with a cutoff of 500 eV, a 2×2 mesh of k-points shifted from Γ by 0.5 and 0.5 of a step, Gaussian smearing of 0.01 eV and a dipole correction. Each gas is one molecule in a box, at the same cutoff. The PAW datasets are VASP's F_GW_new, Ge_GW, Ge_d, H_GW and O_GW_new, whose projectors are applied in real space on slabs. Of an element's two, the one with the d shell as valence is for its atoms in the bonds that the search named, those that leave, those bound to N, O or F before the step, and a gas's. Structures were converged on r²SCAN+rVV10's own forces, to 0.045 eV/Å unless a doubt says otherwise, by our optimiser, in which a learned potential only chooses the next point. Each energy is then a single point from a fresh start, with its total moment held at a whole number. Where a closed shell on a slab had orbitals that polarise easily, or a narrow gap, a start with opposed moments was tried too, and a triplet if that won, if the gap was narrow or, in r²SCAN+rVV10, if one atom had filled and empty levels close together. A molecule with a small gap was tried at other total moments. Other methods began from r²SCAN+rVV10's moments, and on a slab kept an open shell's total. The lowest state is given, and that search can miss a lower one. The values in HSE06-D3(BJ), rev-vdW-DF2 and RPBE are such single points on r²SCAN+rVV10's structures, and not those methods' own minima or saddles. RPBE has no dispersion term, so can put a state that dispersion binds, as it does a large adsorbed molecule, far too high. Short launches in RPBE start each run, seed its spins, and print the charges of r²SCAN+rVV10's orbitals, which they then hold still. Their energies and forces, of which VASP can warn, aren't used. HSE06's exact exchange is on VASP's coarser grid (PRECFOCK = Fast), which by an estimate puts about 1% of such cases off by 0.02 to 0.05 eV, or over 10% of a small value.", "search": "Paths were searched with the potential PET-MAD (PET-MAD-S 1.6, learned from r²SCAN without spin), with D3(BJ) added. From 2 choices of reacting atoms it relaxed 101 poses with the bonds half made, tried to climb from 7 of them to saddles, and drove the bonds from 10 other starts, and found 10 paths, repeats included. 5 of the lowest paths were then tried in DFT. The record gives one that runs downhill from the gas if there is one, and otherwise the lowest, preferring those without side reactions. Each saddle has a negative curvature in DFT, and was followed down on both sides. A lower path, or another reaction altogether, may exist. Any barrier between the gas and the path's start wasn't searched for in DFT. Beside those counts, a second search from 26 new starts, with another learned potential, offered DFT two further paths. The path that is given came from it.", "clusters": "A value “on a cluster” is the slab's in HSE06-D3(BJ), plus the named method's less HSE06-D3(BJ)'s on H15FGe6O, which is cut from each structure around the reacting atoms, with H on its 10 cut bonds. A gas is its own cluster. Those runs are PySCF's, all-electron and scalar-relativistic (X2C), with density fitting and no counterpoise correction. The functionals are in x2c-TZVPPall with added diffuse functions, and the VV10 and rVV10 terms are evaluated on densities that were converged without them. Whatever the cluster leaves out, such as most of a molecule's binding by dispersion, stays the hybrid's. As a test of the cut, the change from r²SCAN+rVV10 to HSE06-D3(BJ) in the barrier differs by 0.02 eV between cluster and slab, or 1% of that value. In six steps of deposition, ωB97M-V's values on a cluster lay a mean 0.07 eV (6%) from its values on the whole slab in our DFT code, mostly binding more, and 0.19 eV (25%) for one adsorption.", "zero_point_terms": "They are harmonic, from the vibrations of 13 atoms at and around the reacting bonds, with all the others held. DFT's are from central differences of 0.03 Å, which soften the turning of an X–H, so that a free H₂'s or HF's reads up to about 200i cm⁻¹. "}, "known_errors": ["Where 17 saddles from the same search were set against experiments, mostly for small molecules on silicon and metals, r²SCAN+rVV10's energy from the gas was off by 0.38 eV on average (70% of their mean size), and too low in 16. Against seven measured activation energies of eliminations from silanes, halodisilanes and germanes in the gas, r²SCAN+rVV10 with zero-point terms was off by 0.18 eV on average (8%), and missed our mark on the changes between like reactions (0.28 eV off, or about 100% of their mean size). On those molecules ωB97M-V (7%) and CCSD(T) (5%) met our marks. The highest step of one atom's removal didn't predict the measured activation energies of eight whole etches of Si and SiO₂, and missed our mark. Three of those, all by halogens or their atoms, had a stage for which no path to a stable product was found, and the other five were off by 0.8 eV on average (about 80%). These checks, and any counts of repeated searches, are from calculations in our DFT code, another code. The quickest 26 of 28 steps that were searched afresh in both codes had the same sort of outcome, though in one a search found only a part of the path. Their r²SCAN+rVV10 barriers and other energies differed by a mean 0.018 eV (under 2%), and by at most 0.05 eV but for two reaction energies (0.13 and 0.28 eV), whose searches probably found different products. The other 2 weren't compared.", "In a random 44 steps with a whole barrier, a harder search from another seed moved that by a mean 0.04 eV (3%), and lowered no highest saddle by over 0.05 eV, but in two it found only a barrier 0.3 or 0.5 eV (5 or 48%) higher. Of eight with a partial or stray path, it lowered one by 1.05 eV (75% of those barriers' mean). Of 11 with no barrier, it gave a saddle in one. ", "Energies are electronic ones, extrapolated to no smearing, with no zero-point, thermal or entropy terms and no spin–orbit coupling. They hold for this slab and coverage, and the slab's size wasn't varied for this case."], "reacting_bonds": {"mechanism_searched": "The reacting Ge atom gains F, and the Ge atom from which it parts gains H.", "site_and_mechanism": "directly", "bonds_to_form": ["Ge49–F86", "Ge57–H87"], "bonds_to_break": ["F86–H87", "Ge49–Ge57"]}, "outcome": "One saddle was found on the path.", "values": [{"quantity": "barrier", "definition": "The energy of the saddle less that of the adsorbed complex. The path itself starts 0.27 eV above the latter, and no barrier between those two was calculated.", "eV": {"r²SCAN+rVV10": 2.11, "HSE06-D3(BJ)": 2.36, "rev-vdW-DF2": 2.0, "RPBE": 2.18, "ωB97M-V on a cluster": 2.39}, "agreement": "The slab's 3 methods with dispersion span 0.36 eV, or 17% of r²SCAN+rVV10's value.", "zero_point_term_to_add_eV": {"r²SCAN+rVV10": -0.15}}, {"quantity": "saddle's energy from the gas", "definition": "The energy of the saddle less that of the reactants apart. It's negative where the saddle lies below the gas's level.", "eV": {"r²SCAN+rVV10": 1.56, "HSE06-D3(BJ)": 1.83, "rev-vdW-DF2": 1.48, "RPBE": 1.87, "ωB97M-V on a cluster": 1.88}, "agreement": "The slab's 3 methods with dispersion agree on the sign, and span 0.35 eV, or 22% of r²SCAN+rVV10's value. RPBE, without dispersion, has the same sign as r²SCAN+rVV10.", "zero_point_term_to_add_eV": {"r²SCAN+rVV10": -0.07}}, {"quantity": "reverse barrier", "definition": "The energy of the saddle less that of the path's end.", "eV": {"r²SCAN+rVV10": 1.13, "HSE06-D3(BJ)": 1.2, "rev-vdW-DF2": 0.95, "RPBE": 0.86, "ωB97M-V on a cluster": 1.43}, "agreement": "The slab's 3 methods with dispersion span 0.25 eV, or 22% of r²SCAN+rVV10's value.", "zero_point_term_to_add_eV": {"r²SCAN+rVV10": -0.1}}, {"quantity": "adsorption energy", "definition": "The energy of the adsorbed complex less that of the reactants apart. It's negative where the gas binds, before it reacts. Only places near the reacting sites were searched.", "eV": {"r²SCAN+rVV10": -0.55, "HSE06-D3(BJ)": -0.53, "rev-vdW-DF2": -0.53, "RPBE": -0.31, "ωB97M-V on a cluster": -0.51}, "agreement": "The slab's 3 methods with dispersion agree on the sign, and span 0.02 eV, or 4% of r²SCAN+rVV10's value. RPBE, without dispersion, has the same sign as r²SCAN+rVV10.", "zero_point_term_to_add_eV": {"r²SCAN+rVV10": 0.08}}, {"quantity": "reaction energy", "definition": "The energy of the path's end less that of the reactants apart. It's negative where the step releases energy. The product is the minimum in which this path ends, and may not be the lowest.", "eV": {"r²SCAN+rVV10": 0.43, "HSE06-D3(BJ)": 0.63, "rev-vdW-DF2": 0.53, "RPBE": 1.01, "ωB97M-V on a cluster": 0.45}, "agreement": "The slab's 3 methods with dispersion agree on the sign, and span 0.20 eV, or 47% of r²SCAN+rVV10's value. RPBE, without dispersion, has the same sign as r²SCAN+rVV10.", "zero_point_term_to_add_eV": {"r²SCAN+rVV10": 0.02}}, {"quantity": "reaction energy to the lowest product found", "definition": "The same equation's energy, to the lowest product found, which another step's search on this surface had reached, and DFT relaxed again here. No path to that product was calculated. This case's series take this value. Its route or site: directly. In it Ge49 is bonded to O84, F86, H80, Ge55 and Ge45; Ge57 is bonded to H87, H80, Ge40 and Ge51; F86 is bonded to Ge49; H87 is bonded to Ge57.", "eV": {"r²SCAN+rVV10": 0.31, "HSE06-D3(BJ)": 0.52, "rev-vdW-DF2": 0.44, "RPBE": 0.91}, "agreement": "The slab's 3 methods with dispersion agree on the sign, and span 0.21 eV, or 68% of r²SCAN+rVV10's value. RPBE, without dispersion, has the same sign as r²SCAN+rVV10."}], "rate_constants": {"about": "log₁₀ of rates in s⁻¹ over one saddle at one site, by harmonic transition-state theory. Each takes its method's energies, and r²SCAN+rVV10's quantum vibrations of the atoms that the zero-point terms cover, with those under 50 cm⁻¹ raised to that. The spread is that of the methods with dispersion. It isn't the whole error, since tunnelling, other paths, anharmonic motion and the other atoms' entropy are left out. None is given where a barrier is too low for the theory, or from a molecule that the method binds by under 3kT. They haven't been checked against measurements, and aren't rates of growth or etching.", "tables": [{"of": "From the gas over the saddle. It's for a free site and an ideal gas at 1 Torr, and holds while adsorbed molecules mostly desorb again. None is given where they would mostly fill the site.", "rates": [{"celsius": 25, "log10_per_second": {"r²SCAN+rVV10": -22.1, "HSE06-D3(BJ)": -26.7, "rev-vdW-DF2": -20.8, "RPBE": -27.4, "ωB97M-V on a cluster": -27.6}, "spread_in_decades": 6.8}, {"celsius": 250, "log10_per_second": {"r²SCAN+rVV10": -11.5, "HSE06-D3(BJ)": -14.1, "rev-vdW-DF2": -10.7, "RPBE": -14.5, "ωB97M-V on a cluster": -14.6}, "spread_in_decades": 3.9}, {"celsius": 600, "log10_per_second": {"r²SCAN+rVV10": -5.7, "HSE06-D3(BJ)": -7.3, "rev-vdW-DF2": -5.2, "RPBE": -7.5, "ωB97M-V on a cluster": -7.6}, "spread_in_decades": 2.4}]}, {"of": "From the adsorbed complex over the saddle. The molecule can desorb instead, so this doesn't rank gases by how readily they react.", "rates": [{"celsius": 25, "log10_per_second": {"r²SCAN+rVV10": -21.0, "HSE06-D3(BJ)": -25.2, "rev-vdW-DF2": -19.3, "RPBE": -22.2, "ωB97M-V on a cluster": -25.8}, "spread_in_decades": 6.5}, {"celsius": 250, "log10_per_second": {"r²SCAN+rVV10": -6.8, "HSE06-D3(BJ)": -9.2, "rev-vdW-DF2": -5.8, "RPBE": -7.5, "ωB97M-V on a cluster": -9.5}, "spread_in_decades": 3.7}, {"celsius": 600, "log10_per_second": {"r²SCAN+rVV10": 0.9, "HSE06-D3(BJ)": -0.6, "rev-vdW-DF2": 1.5, "RPBE": 0.5, "ωB97M-V on a cluster": -0.8}, "spread_in_decades": 2.3}]}, {"of": "Backwards from the path's end over the saddle.", "rates": [{"celsius": 25, "log10_per_second": {"r²SCAN+rVV10": -4.9, "HSE06-D3(BJ)": -6.0, "rev-vdW-DF2": -1.8, "RPBE": -0.3, "ωB97M-V on a cluster": -10.0}, "spread_in_decades": 8.2}, {"celsius": 250, "log10_per_second": {"r²SCAN+rVV10": 2.7, "HSE06-D3(BJ)": 2.1, "rev-vdW-DF2": 4.5, "RPBE": 5.4, "ωB97M-V on a cluster": -0.2}, "spread_in_decades": 4.7}, {"celsius": 600, "log10_per_second": {"r²SCAN+rVV10": 6.9, "HSE06-D3(BJ)": 6.5, "rev-vdW-DF2": 7.9, "RPBE": 8.4, "ωB97M-V on a cluster": 5.1}, "spread_in_decades": 2.8}]}]}, "states": {"about": "All of these are r²SCAN+rVV10's, unless a key names another method. An atom's number is its place in the cell, and a bonded neighbour is any atom within about 1.3 times the sum of the covalent radii, which at a saddle can be a mere contact. Energies count from the surface before the step, with any arriving gas far away. An imaginary wavenumber is from DFT's curvature along a direction that the optimiser's model gave, so its size is roughly a lower limit. Stiff vibrations are the harmonic ones above 1300 cm⁻¹, of the atoms around the reacting bonds alone. A slab's gap and edges are those of the whole thin slab at its k-points, surface states and underside included, so they aren't the material's own. Those points omit Γ, so they can overstate even the slab's gap, and serve only to compare states. Where a molecule has no bound empty level, its LUMO is a state of its box. The dipole is the whole cell's, and is positive where its positive end is on top. Bader's charges are left out where their basins were doubtful, and on a slab with covalent bonds between like atoms, where their signs can mislead. Hirshfeld's are on another scale, and are usually several times smaller. ", "in_order": [{"state": "the surface before the step", "is": "a minimum", "lengths_Å": {"Ge49–Ge57": 2.43}, "stiff_vibrations_per_cm": [2042, 2049, 2076, 3741], "bonded_neighbours_Å": {"Ge49": "O84 1.81, Ge57 2.43, Ge55 2.44, Ge45 2.45", "Ge57": "H80 1.54, Ge51 2.43, Ge49 2.43, Ge40 2.44"}, "hirshfeld_charges_e": {"Ge49": 0.17, "Ge57": 0.06}, "gap_eV": {"r²SCAN+rVV10": 2.12, "HSE06-D3(BJ)": 2.47}, "band_edges_from_the_vacuum_eV": {"r²SCAN+rVV10": {"highest_filled": -5.12, "lowest_empty": -3.0}, "HSE06-D3(BJ)": {"highest_filled": -5.3, "lowest_empty": -2.83}}, "dipole_e_Å": -0.13}, {"state": "the arriving gas", "is": "a molecule of HF", "lengths_Å": {"F86–H87": 0.92}, "stiff_vibrations_per_cm": [4055], "bonded_neighbours_Å": {"F86": "H87 0.92", "H87": "F86 0.92"}, "hirshfeld_charges_e": {"F86": -0.22, "H87": 0.22}, "homo_lumo_gap_eV": {"r²SCAN+rVV10": 9.72, "HSE06-D3(BJ)": 10.73}}, {"state": "the adsorbed complex", "is": "a minimum off the path, the lowest that was found with the gas whole, which may lie at another site", "energy_eV": -0.55, "lengths_Å": {"F86–H87": 0.96, "H87–O84": 1.57, "F86–O84": 2.52}, "stiff_vibrations_per_cm": [2049, 2058, 2120, 3244, 3723], "bonded_neighbours_Å": {"O84": "H85 0.97, Ge49 1.84", "F86": "H87 0.96", "H87": "F86 0.96"}, "hirshfeld_charges_e": {"O84": -0.26, "F86": -0.25, "H87": 0.11}, "gap_eV": {"r²SCAN+rVV10": 2.11, "HSE06-D3(BJ)": 2.46}, "dipole_e_Å": -0.4}, {"state": "the path's start", "is": "a minimum", "energy_eV": -0.28, "lengths_Å": {"Ge49–F86": 3.31, "Ge57–H87": 2.68, "F86–H87": 0.94, "Ge49–Ge57": 2.45}}, {"state": "the saddle", "is": "a saddle", "energy_eV": 1.56, "lengths_Å": {"Ge49–F86": 2.08, "Ge57–H87": 1.7, "F86–H87": 1.33, "Ge49–Ge57": 2.99}, "angles_deg": {"H87–F86–Ge49": 66, "Ge57–Ge49–F86": 71, "F86–H87–Ge57": 174, "Ge49–Ge57–H87": 38}, "imaginary_wavenumber_per_cm": 771, "stiff_vibrations_per_cm": [2002, 2073, 2075, 3763], "bonded_neighbours_Å": {"Ge49": "O84 1.79, F86 2.08, Ge55 2.43, Ge45 2.51, Ge57 2.99", "Ge57": "H80 1.55, H87 1.70, Ge51 2.41, Ge40 2.43, Ge49 2.99", "F86": "Ge49 2.08", "H87": "Ge57 1.70"}, "hirshfeld_charges_e": {"Ge49": 0.29, "Ge57": 0.05, "F86": -0.24, "H87": 0.01}, "gap_eV": {"r²SCAN+rVV10": 1.74, "HSE06-D3(BJ)": 2.12}, "dipole_e_Å": -0.17}, {"state": "the path's end", "is": "a minimum", "energy_eV": 0.43, "lengths_Å": {"Ge49–F86": 1.78, "Ge57–H87": 1.53, "F86–H87": 2.38, "Ge49–Ge57": 3.61}, "stiff_vibrations_per_cm": [2059, 2080, 2091, 2094, 3759], "bonded_neighbours_Å": {"Ge49": "F86 1.78, O84 1.79, Ge45 2.45, Ge55 2.45", "Ge57": "H87 1.53, H80 1.54, Ge40 2.42, Ge51 2.43", "F86": "Ge49 1.78", "H87": "Ge57 1.53"}, "hirshfeld_charges_e": {"Ge49": 0.32, "Ge57": 0.11, "F86": -0.22, "H87": -0.07}, "gap_eV": {"r²SCAN+rVV10": 2.05, "HSE06-D3(BJ)": 2.41}, "dipole_e_Å": -0.1}]}, "structures": {"about": "Positions in Å of the reacting groups and the atoms that hold them, with the vacuum along +z. The minima and saddles are r²SCAN+rVV10's. The slab is periodic in its plane, so two bonded atoms may be printed a cell apart.", "the path's start": "Ge40 8.00 4.26 13.23; Ge45 6.00 -0.02 13.20; Ge49 5.98 1.41 15.17; Ge51 10.02 1.42 15.22; Ge55 3.99 2.82 15.22; Ge57 8.01 2.79 15.18; H80 8.00 3.71 16.45; O84 6.01 0.21 16.51; F86 6.48 2.56 18.23; H87 7.04 3.05 17.66", "the saddle": "Ge40 7.98 4.24 13.21; Ge45 6.05 0.04 13.26; Ge49 5.71 1.30 15.40; Ge51 10.01 1.39 15.19; Ge55 3.87 2.88 15.24; Ge57 8.19 2.97 15.27; H80 8.68 4.05 16.28; O84 5.56 -0.24 16.29; F86 6.13 2.06 17.30; H87 6.98 2.46 16.36", "the path's end": "Ge40 8.05 4.30 13.20; Ge45 5.97 -0.10 13.21; Ge49 5.59 0.98 15.37; Ge51 9.97 1.48 15.25; Ge55 4.01 2.86 15.26; Ge57 8.36 3.29 15.37; H80 9.07 4.38 16.20; O84 4.64 0.01 16.54; F86 7.13 0.76 16.23; H87 7.00 3.13 16.06"}, "run_times": ["relaxations with the learned potential PET-MAD and D3(BJ) (85 atoms): 67 s on 8 vCPUs (AMD EPYC).", "search for the step's paths with the learned potential PET-MAD and D3(BJ) (87 atoms): 1,285 s on 16 vCPUs (AMD EPYC).", "starts for a second search with the learned potential PET-MAD and D3(BJ) (87 atoms): 148 s on 8 vCPUs (Intel Xeon).", "searches for saddles and their ends with a learned potential, and not DFT (87 atoms): 42 s on one shared H100.", "single points on a second search's paths with the learned potential PET-MAD and D3(BJ) (87 atoms): 93 s on 4 vCPUs (AMD EPYC).", "single points of a molecule or a capped cluster in HSE06-D3(BJ), ωB97M-V, r²SCAN+rVV10, in a triple-zeta basis, in PySCF, 4 runs (21 to 23 atoms): 189 to 277 s each on 16 vCPUs (Intel Xeon).", "single points of a molecule or a capped cluster in HSE06-D3(BJ), ωB97M-V, r²SCAN+rVV10, in a triple-zeta basis, in PySCF (2 atoms): 10 s on 8 vCPUs (AMD EPYC)."]}